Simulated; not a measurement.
{"formula": "RbPbPaS4", "space_group": "Imma", "property": "relaxed structure and formation energy", "method": {"name": "r²SCAN+rVV10", "program": "dft", "known_error": "On compounds of Pa to Cm in our tests, with or without rVV10, it missed over 50 measured formation enthalpies by 0.07 to 0.08 eV per atom and 147 volumes by 2.2% on average. Its competing phases and elements may have used any of our builds. Put on one zero, their energies agreed within 0.13 meV per atom in nine of ten, but about one magnetic run in fifty ended in another state."}, "notes": ["The values with spin–orbit coupling rest on a further run, with no atom moved. All the others leave it out. With Pa to Cm we haven't tested the coupling's effect on the formation energy against measurement, and it can differ much between functionals and between programs.", "The hull is built from a list of measured and predicted phases of these elements, in the same method. Most of those were relaxed by a learned potential and then loosely by DFT, which in a few left the potential's cell as it was.", "In our tests the cohesive energies of Th to Cm missed by up to 1 eV per atom.", "Without spin–orbit coupling, which lowers free atoms of Tl, Pb, Bi and Po, the cohesive energy is too high.", "A label such as S1 counts that element's sites, in the structure's order.", "The formation energy is relative to bcc Rb, fcc Pb, tetragonal Pa and orthorhombic S₈.", "Our list of phases has no other structure of this formula, so none was compared.", "Few compounds of Pa have been made, so a missing competing phase is likelier than usual.", "Protactinium has no stable isotope, so this crystal is radioactive.", "Without spin–orbit coupling, the gap in r²SCAN+rVV10 of a compound of Pb, Bi or Po can be far wider than the real one, as it is in PbTe and Bi₂Te₃.", "With spin–orbit coupling a gap in r²SCAN+rVV10 is usually too narrow, so it needn't be nearer the real one than the gap without."], "caution": "Some of these results are doubtful; see the notes after them.", "values": {"formation_energy_eV_per_atom": -1.412, "energy_above_hull_meV_per_atom": 68, "cohesive_energy_eV_per_atom": 4.71, "band_gap_eV": 1.44, "gap_is_direct": false, "least_direct_gap_eV": 1.49, "density_g_per_cm3": 5.12, "volume_Å3_per_atom": 30.18, "magnetic_order": "none", "formation_energy_with_spin_orbit_eV_per_atom": -1.384, "band_gap_with_spin_orbit_eV": 1.12, "least_direct_gap_with_spin_orbit_eV": 1.21, "dimensions_of_bonding": 3, "is_polar": false, "nearest_neighbours_Å": {"Pa–S": 2.58, "Pb–S": 2.92, "Rb–S": 3.17}, "neighbours": {"Rb": "6 S (2 at 3.17, 2 at 3.18 and 2 at 3.69 Å) [RbS₆ octahedron, uneven bonds, angles 57 to 102°]", "Pb": "6 S (2 at 2.92 and 4 at 3.01 Å) [PbS₆ octahedron, angles 72 to 108°]", "Pa": "6 S (2 at 2.58 and 4 at 2.70 Å) [PaS₆ octahedron, angles 78 to 102°]", "S1": "2 Pa at 2.70 Å, 1 Pb at 2.92 Å and 1 Rb at 3.18 Å", "S2": "1 Pa at 2.58 Å, 2 Pb at 3.01 Å and 2 Rb at 3.17 and 3.69 Å"}, "lowest_mixture_of_other_formulas": [{"formula": "RbPaS3", "space_group": "Pm-3m", "share_of_atoms": 0.714, "formation_energy_eV_per_atom": -1.804, "structure_is_from": "OQMD"}, {"formula": "PbS", "space_group": "Fm-3m", "share_of_atoms": 0.286, "formation_energy_eV_per_atom": -0.671, "structure_is_from": "the Materials Project"}], "energy_above_that_mixture_meV_per_atom": 68}, "structure": {"cell": {"a": 8.338, "b": 9.719, "c": 10.429}, "sites": [["Rb", "4e", 0, 0.25, 0.6944], ["Pb", "4a", 0, 0, 0], ["Pa", "4c", 0.25, 0.25, 0.25], ["S", "8h", 0, 0.0749, 0.2712], ["S", "8i", 0.2127, 0.25, 0.0049]], "relaxed_in": "r²SCAN+rVV10", "before_relaxation": {"source": "a calculated one from the Alexandria database", "space_group": "Imma", "cell": {"a": 8.432, "b": 9.404, "c": 11.485}, "sites": [["Rb", "4e", 0, 0.25, 0.6529], ["Pb", "4a", 0, 0, 0], ["Pa", "4c", 0.25, 0.25, 0.25], ["S", "8h", 0, 0.0685, 0.2546], ["S", "8i", 0.2198, 0.25, 0.0263]]}}, "notes_on_the_results": {"notes": ["DFT reaches this structure both by itself and after a learned potential has taken the relaxation's first steps. No distortion of lower symmetry was looked for, except any that an order of spins or orbitals brings, so the crystal may be unstable against one.", "The crystal's relaxation moved far from the starting structure.", "Through its 6 S, Pb shares edges with 2 Pb and 4 Pa. Through its 6 S, Pa shares edges with 4 Pb and 2 Pa. That count leaves out Rb.", "No moments survive from a start with parallel spins.", "The band gap is indirect, from the zone-boundary point k = (0, 0, 1) to Γ. The least direct gap lies at the zone-boundary point k = (0, 0, 1). Here k is in the reciprocal axes of the conventional cell."]}, "run_times": {"relaxation_and_ground_state": ["The learned potential PET-MAD, first guess at the structure, which DFT may not use (14 atoms): 12 s on 4 vCPUs (AMD EPYC).", "r²SCAN+rVV10 single point, 4 runs (14 atoms): from 8 s (16 k-points) to 21 s (3×3×3 k-mesh, spin-polarised) on 4 vCPUs (Intel Xeon), summing to 69 s.", "r²SCAN+rVV10 relaxation (14 atoms, 3×3×3 k-mesh, 6 steps): 12 s on 16 vCPUs (Intel Xeon).", "r²SCAN+rVV10 relaxation, 2 runs (14 atoms, 16 k-points): 11 s (2 steps) and 28 s (7 steps) on 4 vCPUs (Intel Xeon).", "r²SCAN+rVV10 single point with band energies (14 atoms, 3×3×3 k-mesh, bands at 55 k-points): 16 s on 16 vCPUs (Intel Xeon).", "r²SCAN+rVV10 single point with band energies (14 atoms, 3×3×3 k-mesh, bands at 17 k-points): 28 s on 4 vCPUs (Intel Xeon).", "r²SCAN+rVV10+SOC single point with band energies, 2 runs (14 atoms, 16 k-points): 12 s (bands at 10 k-points) and 18 s (with a search for the band edges over many further k-points) on 16 vCPUs (Intel Xeon).", "Together these used 25 vCPU-minutes."]}}